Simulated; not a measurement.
{"formula": "NbAgAu", "space_group": "P4/nmm", "property": "Mössbauer parameters", "of": {"nucleus": "197Au"}, "method": {"name": "r²SCAN", "program": "dft", "known_error": "Those of linear gold(I) were 11 to 38% too small, and those of square-planar gold(III) up to 1.9 mm/s off, most of all where the measured one is near zero."}, "notes": ["Spin–orbit coupling is left out, which can move the gradients at and beside Au. In our tests it moved some heavy elements' by next to nothing, and Bi's in Bi₂Se₃ by over half.", "The line was fitted to shifts from −1.47 to +2.45 mm/s, so one outside that range may be further off."], "values": {"sites": {"Au": {"isomer_shift_mm_per_s": null, "quadrupole_splitting_mm_per_s": -0.68, "Vzz_1e21_V_per_m2": -6.39, "asymmetry": 0, "Vzz_axis": "along c"}}}, "structure": {"origin_choice": 2, "cell": {"a": 2.853, "c": 12.903}, "sites": [["Nb", "2c", 0.25, 0.25, 0.0879], ["Ag", "2c", 0.25, 0.25, 0.4182], ["Au", "2c", 0.25, 0.25, 0.749]], "relaxed_in": "r²SCAN", "starting_structure": "a calculated one from the Alexandria database"}, "ground_state": {"method": "r²SCAN", "program": "dft", "energy_above_hull_meV_per_atom": 22, "magnetic_order": "none"}, "notes_on_the_results": {"notes": ["The parameters are for atoms at rest. Velocities are for the γ ray of 77.3 keV. The splitting has the sign of eQVzz, for the ground level's tabulated quadrupole moment Q of +547 mb (Stone, IAEA, INDC(NDS)-0833, 2021).", "At Au the isomer shift comes out as +2.65 mm/s.", "By Löwdin's projections in the DFT code, Au's d orbitals hold 9.65 electrons, and dxy + dx²−y² − (dxz + dyz)/2 − dz² is +0.01, with z along the axis of Vzz. These counts move charge from anions to cations, so they compare only between sites with like neighbours, and to about 0.03 electron. A positive imbalance makes Vzz more positive, but uneven p orbitals, which aren't counted, often outweigh it.", "The isomer shift is against a source in Pt, from the density at the nucleus by a straight line that is fitted to the measured shifts of 12 sites. It misses those by nearly a fifth of their range, so the shift isn't given as a value.", "The remaining notes are on the crystal's structure and ground state.", "The crystal's relaxation began in space group Cmme with 6 atoms in the primitive cell, and ended within 0.03 Å of the higher symmetry of space group P4/nmm."]}, "run_times": {"this_property": ["r²SCAN single point with electric field gradients (6 atoms, 4,000 k-points): 97 s on 4 vCPUs (Intel Xeon).", "r²SCAN single point with electric field gradients on a coarser k-mesh as a check (6 atoms, 1,734 k-points): 23 s on 4 vCPUs (Intel Xeon).", "r²SCAN single point (6 atoms, 864 k-points): 16 s on 4 vCPUs (AMD EPYC).", "Together these used 9.1 vCPU-minutes."]}}